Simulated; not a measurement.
{"formula": "La2Pd4Zn3In", "space_group": "P-4m2", "property": "orbital make-up of the electronic states", "method": {"name": "r²SCAN, with Löwdin's projections of the states", "program": "our DFT code", "known_error": "In our tests on 61 crystals, our DFT code and VASP agreed within 0.05 eV on a centre and 1 point on a share nine times in ten, but another choice of orbitals often changes a share by 10 to 60% of itself, and typically moves a centre by 0.1 eV, or by 0.3 for an early metal's d and 0.7 for a metal's p."}, "notes": ["Our DFT code projects the states on free atoms' orbitals, made orthogonal by Löwdin's method, and our own script averages over energy, so counts and shares are approximate.", "A shell's centre is the mean energy of the middle 80% of its filled states, over all its element's atoms, and its marks are the means around their 10% and 90% points. Its count includes its share of the bonds, so a formally empty shell has one too.", "In our tests against measurement (in arXiv:1505.05245 and arXiv:2007.11150), r²SCAN put the d states of Zn and Cd 1.6 to 3.2 eV too high.", "Energies are from the Fermi level, and states are counted down to −12 eV, or −17 for La 5d, Zn 3d, In 5s and In 5p. A shell may have gaps between its marks, so its centre is a mean and needn't be a level. Weight in a distant band can pull a mark far out, and the centre too.", "Densities of states are of both spins, and are converged to about 5%, except beside narrow peaks and in dips. Those at the Fermi level are averaged over about 0.1 eV, so beside a steep edge they take in its tail.", "The rest of the states lies in shells that aren't named, such as most elements' outer s, or in no orbital, as between the atoms. Most metals' empty p shells aren't projected on, so their neighbours' counts and shares take in part of that weight.", "The d shell of La is wide enough to take in part of the neighbours' states, so its weight in the filled states and at the Fermi level can be too high.", "The f shell of La is empty in the free atom, so its count is mixed in from other states, and its weight in the filled states and at the Fermi level depends much on the projection.", "These states are calculated without spin–orbit coupling, which would split In 5p."], "values": {"filled_shells": {"La 5d": {"electrons_per_atom": 2.1, "centre_eV": -2.46, "lower_mark_eV": -5.8, "upper_mark_eV": -0.3}, "La 4f": {"electrons_per_atom": 0.2, "centre_eV": -1.9, "lower_mark_eV": -4.5, "upper_mark_eV": -0.2}, "Pd 4d": {"electrons_per_atom": 9.4, "centre_eV": -3.25, "lower_mark_eV": -4.6, "upper_mark_eV": -2.2}, "Zn 3d": {"electrons_per_atom": 10.0, "centre_eV": -7.36, "lower_mark_eV": -7.5, "upper_mark_eV": -7.1}, "In 5s": {"electrons_per_atom": 1.3, "centre_eV": -5.77, "lower_mark_eV": -8.0, "upper_mark_eV": -1.3}, "In 5p": {"electrons_per_atom": 2.3, "centre_eV": -2.84, "lower_mark_eV": -6.0, "upper_mark_eV": -0.4}}, "states_at_the_fermi_level_per_eV_per_atom": 0.49, "mean_states_per_eV_per_atom_in_ranges_from_the_fermi_level": {"−1.5 to 0 eV": 0.39, "−0.3 to 0 eV": 0.46, "0 to 0.3 eV": 0.62, "0 to 1.5 eV": 0.67}, "shares_at_the_fermi_level_percent": {"La 5d": 35, "Pd 4d": 14, "In 5p": 14, "La 4f": 4, "In 5s": 2, "Zn 3d": 1, "the rest": 30}, "states_at_the_fermi_level_per_eV_per_atom_of_its_element": {"La 5d": 0.86, "La 4f": 0.1, "Pd 4d": 0.18, "Zn 3d": 0.009, "In 5s": 0.08, "In 5p": 0.69}}, "structure": {"cell": {"a": 4.281, "c": 10.958}, "sites": [["La", "2g", 0, 0.5, 0.2402], ["Pd", "1a", 0, 0, 0], ["Pd", "1b", 0.5, 0.5, 0], ["Pd", "2g", 0, 0.5, 0.6484], ["Zn", "1c", 0.5, 0.5, 0.5], ["Zn", "2g", 0, 0.5, 0.8774], ["In", "1d", 0, 0, 0.5]], "relaxed_in": "r²SCAN", "starting_structure": "a calculated one from the Alexandria database"}, "ground_state": {"method": "r²SCAN", "program": "our DFT code", "energy_above_hull_meV_per_atom": 46, "magnetic_order": "none"}, "notes_on_the_results": {"notes": ["Within 1.5 eV of the Fermi level the density of states, per eV and atom and averaged over about 0.1 eV, is highest (0.79) at +0.40 eV. Within 1.5 eV of the Fermi level it is lowest (0.29) at −1.30 eV."]}, "run_times": {"this_property": ["Our DFT code, r²SCAN single point with density of states (10 atoms, 256 k-points, 1,350-point k-mesh for the density of states): 31 s on 16 vCPUs (AMD EPYC)."]}}